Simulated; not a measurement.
{"formula": "ZnMnScS4", "space_group": "Imma", "property": "orbital make-up of the electronic states", "method": {"name": "r²SCAN, with Löwdin's projections of the states", "program": "our DFT code", "known_error": "In our tests on 61 crystals, our DFT code and VASP agreed within 0.05 eV on a centre and 1 point on a share nine times in ten, but another choice of orbitals often changes a share by 10 to 60% of itself, and typically moves a centre by 0.1 eV, or by 0.3 for an early metal's d and 0.7 for a metal's p."}, "notes": ["Our DFT code projects the states on free atoms' orbitals, made orthogonal by Löwdin's method, and our own script averages over energy, so counts and shares are approximate.", "A shell's centre is the mean energy of the middle 80% of its filled states, over all its element's atoms, and its marks are the means around their 10% and 90% points. Its count includes its share of the bonds, so a formally empty shell has one too.", "In our tests against measurement (in arXiv:1505.05245 and arXiv:2007.11150), r²SCAN put the d states of Zn and Cd 1.6 to 3.2 eV too high.", "Energies are from the Fermi level, and states are counted down to −12 eV, or −17 for Zn 3d, Sc 3d and S 3p. A shell may have gaps between its marks, so its centre is a mean and needn't be a level. Weight in a distant band can pull a mark far out, and the centre too.", "Densities of states are of both spins, and are converged to about 5%, except beside narrow peaks and in dips. Those at the Fermi level are averaged over about 0.1 eV, so beside a steep edge they take in its tail.", "The rest of the states lies in shells that aren't named, such as most elements' outer s, or in no orbital, as between the atoms. Most metals' empty p shells aren't projected on, so their neighbours' counts and shares take in part of that weight.", "The d shell of Sc is wide enough to take in part of the neighbours' states, so its weight in the filled states and at the Fermi level can be too high.", "The remaining notes are on the crystal's structure and ground state.", "Without a U, r²SCAN can turn an insulating sulfide or selenide with moments into a metal, as r²SCAN did GaV₄S₈ in our tests, though most such metals had no gap in HSE06 either.", "r²SCAN can give a metal moments that are too large, or that the real one lacks, and can choose the wrong order."], "structure": {"cell": {"a": 7.368, "b": 7.365, "c": 10.079}, "sites": [["Zn", "4e", 0, 0.25, 0.6268], ["Mn", "4a", 0, 0, 0], ["Sc", "4c", 0.25, 0.25, 0.25], ["S", "8h", 0, 0.0089, 0.239], ["S", "8i", 0.2316, 0.25, 0.9976]], "relaxed_in": "r²SCAN", "starting_structure": "a calculated one from the Alexandria database"}, "values": {"filled_shells": {"Zn 3d": {"electrons_per_atom": 10.0, "centre_eV": -7.08, "lower_mark_eV": -7.2, "upper_mark_eV": -6.4}, "Mn 3d": {"electrons_per_atom": 5.2, "centre_eV": -3.55, "lower_mark_eV": -4.8, "upper_mark_eV": -1.7}, "Sc 3d": {"electrons_per_atom": 1.6, "centre_eV": null, "lower_mark_eV": null, "upper_mark_eV": -1.8}, "S 3p": {"electrons_per_atom": 4.9, "centre_eV": -3.18, "lower_mark_eV": -5.4, "upper_mark_eV": -1.4}}, "states_at_the_fermi_level_per_eV_per_atom": 0.18, "mean_states_per_eV_per_atom_in_ranges_from_the_fermi_level": {"−1.5 to 0 eV": 0.25, "−0.3 to 0 eV": 0.19, "0 to 0.3 eV": 0.27, "0 to 1.5 eV": 0.17}, "shares_at_the_fermi_level_percent": {"S 3p": 60, "Mn 3d": 30, "Sc 3d": 4, "Zn 3d": 1, "the rest": 5}, "states_at_the_fermi_level_per_eV_per_atom_of_its_element": {"Zn 3d": 0.007, "Mn 3d": 0.38, "Sc 3d": 0.048, "S 3p": 0.19}}, "ground_state": {"method": "r²SCAN", "program": "our DFT code", "energy_above_hull_meV_per_atom": 50, "magnetic_order": "ferromagnetic"}, "notes_on_the_results": {"notes": ["Part of Sc 3d lies far down, among the s bands, which pull its lower mark down to −10.8 eV, and can pull its centre too, which comes out at −3.66 eV, so neither is given as a value.", "Within 1.5 eV of the Fermi level the density of states, per eV and atom and averaged over about 0.1 eV, is highest (0.44) at the upper end of that range. Within 1.5 eV of the Fermi level it is lowest (0.029) at +0.80 eV."]}, "run_times": {"this_property": ["Our DFT code, r²SCAN single point with density of states (14 atoms, 7×7×7 k-mesh, 13×13×13 k-mesh for the density of states, spin-polarised): 86 s on 16 vCPUs (AMD EPYC)."]}}